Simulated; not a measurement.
{"formula": "Sr2Pd15Au2", "space_group": "R-3m", "property": "plasma frequency and Fermi velocity", "method": {"name": "r²SCAN", "program": "The DFT code and BoltzTraP2 26.3.1", "known_error": "In our tests on 28 metals, its plasma frequencies missed the measured ones by 13% in the median and were mostly too high, most of all in the magnets Fe and FeSn, at 1.7 and 2.6 times the measured."}, "notes": ["BoltzTraP2 interpolated the bands from 3984 irreducible k-points. The sums over the Fermi surface are at 300 K, without spin–orbit coupling. The plasma frequency is Drude's, unscreened. All electrons are taken to have one mean free path λ, which isn't calculated. Correlations that make electrons heavier are left out."], "values": {"plasma_frequency_eV": 2.74, "rms_fermi_velocity_1e5_m_per_s": 2.12, "resistivity_times_mean_free_path_1e-16_ohm_m2": 16.5, "lowest_plasma_frequency_eV": 2.38, "highest_plasma_frequency_eV": 2.9, "resistivity_times_mean_free_path_along_best_axis_1e-16_ohm_m2": 15.5, "resistivity_times_mean_free_path_along_worst_axis_1e-16_ohm_m2": 19.2}, "structure": {"cell": {"a": 9.226, "c": 13.493}, "sites": [["Sr", "6c", 0, 0, 0.3417], ["Pd", "9d", 0.5, 0, 0.5], ["Pd", "18f", 0.2994, 0, 0], ["Pd", "18h", 0.1653, 0.8347, 0.4882], ["Au", "6c", 0, 0, 0.1019]], "relaxed_in": "r²SCAN", "starting_structure": "a calculated one from the Alexandria database"}, "ground_state": {"method": "r²SCAN", "program": "dft", "energy_above_hull_meV_per_atom": 37, "magnetic_order": "none"}, "notes_on_the_results": {"notes": ["The plasma frequency is 2.90 eV in the ab plane and 2.38 along c, with a root mean square of 2.74. On their own k-mesh, these sums have 1.11 states per eV and atom at the Fermi level.", "The resistivity times λ is 15.5 × 10⁻¹⁶ Ω m² in the ab plane and 19.2 along c, with a harmonic mean of 16.5."]}, "run_times": {"this_property": ["r²SCAN single point with band energies, 21 runs (19 atoms, 175 k-points): from 19 s (bands at 35 k-points) to 2.8 min (bands at 498 k-points) on 16 vCPUs, summing to 32 min.", "BoltzTraP2, band interpolation and Boltzmann transport, 5 runs (19 atoms, 12 bands): from 4 s (35 irreducible k-points) to 13 s (1,353 irreducible k-points) on 4 vCPUs (Intel Xeon), summing to 36 s.", "BoltzTraP2, band interpolation and Boltzmann transport (19 atoms, 12 bands, 3,984 irreducible k-points): 79 s on 32 vCPUs (AMD EPYC).", "Together these used 9.4 vCPU-hours."]}}